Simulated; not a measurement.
{"formula": "Ba2YbTaO6", "space_group": "Fm-3m", "property": "electric field gradients and quadrupole couplings", "method": {"name": "r²SCAN", "program": "dft", "known_error": "In our tests on 74 crystals, none a known magnet or with a U, 83 quadrupole couplings lay typically 10% from the measured ones, but small ones can be far off, and in four salts with nearly degenerate d orbitals Fe's Mössbauer splittings were mostly 1.6 to 3 times too large."}, "notes": ["The gradients are for atoms at rest. Vzz is the tensor's principal value of largest size. A coupling is the size of eQVzz/h, for the isotope's tabulated quadrupole moment Q (Stone, IAEA, INDC(NDS)-0833, 2021).", "Spin–orbit coupling is left out, which can move the gradients at and beside Yb and Ta. In our tests it moved some heavy elements' by next to nothing, and Bi's in Bi₂Se₃ by over half.", "The gradients are those of the magnetic state, whose order, uneven filling of the orbitals or slight distortion can give a site a gradient or an asymmetry that the structure's symmetry forbids. Where it makes a site's atoms differ, the largest is given. An NQR line leaves out the hyperfine field of that order, which would split it.", "The remaining notes are on the crystal's structure and ground state.", "r²SCAN binds trivalent Yb too weakly, by about 0.6 eV for each Yb atom beyond its usual error, and divalent YbCl₂ by 0.4, in our tests against measurement. It also puts Yb's filled 4f levels too high, which narrows the gap of a compound of divalent Yb or closes it.", "Beside the open 4f shell of trivalent Ce, Eu or Yb, the gap in r²SCAN usually opens at the 4f levels, and was 4 to 8 times too narrow in our tests on five oxides.", "With spin–orbit coupling a gap in r²SCAN is usually too narrow, so it needn't be nearer the real one than the gap without.", "r²SCAN can choose the wrong magnetic order, or give one to a crystal that really has none."], "caution": "The crystal's structure or ground state is in some doubt; see the notes after the results.", "structure": {"cell": {"a": 8.399}, "sites": [["Ba", "8c", 0.25, 0.25, 0.25], ["Yb", "4a", 0, 0, 0], ["Ta", "4b", 0.5, 0.5, 0.5], ["O", "24e", 0.2626, 0, 0]], "relaxed_in": "r²SCAN", "starting_structure": "a measured one from the Crystallography Open Database"}, "values": {"sites": {"Ba": {"Vzz_1e21_V_per_m2": -0.17, "asymmetry": 0.0, "isotope": "137Ba", "quadrupole_coupling_size_MHz": 0.97, "highest_NQR_line_MHz": 0.485}, "Yb": {"Vzz_1e21_V_per_m2": null}, "Ta": {"Vzz_1e21_V_per_m2": -0.64, "asymmetry": 0.0, "isotope": "181Ta", "quadrupole_coupling_size_MHz": 49.1, "highest_NQR_line_MHz": 10.5}, "O": {"Vzz_1e21_V_per_m2": -0.38, "asymmetry": 0.76, "Vzz_axis": "at 21° to its shortest bond (to Ta)", "isotope": "17O", "quadrupole_coupling_size_MHz": 0.235, "highest_NQR_line_MHz": 0.065}}}, "ground_state": {"method": "r²SCAN", "program": "dft", "energy_above_hull_meV_per_atom": 0, "magnetic_order": "ferromagnetic", "kind_of_order_is_decided_in_this_method": false}, "notes_on_the_results": {"notes": ["In 10²¹ V/m², Vzz comes out as −1.69 (asymmetry 0.00) at Yb. That isn't given as a value, since the f shell may be partly filled, and this calculation can't be relied on for which of its orbitals are filled.", "By Löwdin's projections, O's p orbital along the axis of Vzz holds 1.66 electrons, and the two across it 1.66 each on average. These counts move charge from anions to cations, so they compare only between sites with like neighbours, and to about 0.03 electron. In our tests an imbalance of under 0.2 electron followed the gradient poorly.", "The remaining notes are on the crystal's structure and ground state.", "A distortion to a lower symmetry strains the crystal by up to 0.2%, which is averaged out in the structure that is given."]}, "run_times": {"this_property": ["r²SCAN single point with electric field gradients (10 atoms, 7×7×7 k-mesh, spin-polarised): 58 s on 4 vCPUs (AMD EPYC).", "r²SCAN single point (10 atoms, 7×7×7 k-mesh, spin-polarised): 61 s on 4 vCPUs (AMD EPYC).", "Together these used 7.9 vCPU-minutes."]}}